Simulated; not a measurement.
{"formula": "Mg2BiBr", "space_group": "Cmcm", "property": "spin–orbit splittings at the band edges", "method": {"name": "r²SCAN with spin–orbit coupling", "program": "dft", "known_error": "In our tests on 11 semiconductors with no atom heavier than tellurium, r²SCAN's split-off energies were typically 5% under the measured ones (in Carrier and Wei, arXiv:cond-mat/0403409), while its gaps are usually too narrow, and its spin splittings have had only one test against measurement (Sakano et al., arXiv:1205.3005)."}, "notes": ["The bands, and so the gap, were made self-consistent with spin–orbit coupling, with no atom moved.", "The crystal has an inversion, which with time reversal keeps every level twofold, so no band's spins are split.", "The remaining notes are on the crystal's structure and ground state.", "Without spin–orbit coupling, the gap in r²SCAN+rVV10 of a compound of Pb, Bi or Po can be far wider than the real one, as it is in PbTe and Bi₂Te₃.", "With spin–orbit coupling a gap in r²SCAN+rVV10 is usually too narrow, so it needn't be nearer the real one than the gap without."], "caution": "Some of these results are doubtful; see the notes after them.", "structure": {"cell": {"a": 4.575, "b": 16.101, "c": 6.869}, "sites": [["Mg", "8f", 0, 0.1682, 0.0075], ["Bi", "4c", 0, 0.3207, 0.25], ["Br", "4c", 0, 0.0496, 0.25]], "relaxed_in": "r²SCAN+rVV10", "starting_structure": "a calculated one from the Alexandria database"}, "values": {"r²SCAN_gap_without_the_coupling_eV": 1.66, "r²SCAN_gap_with_the_coupling_eV": 1.38, "valence_top_at": "Γ", "conduction_bottom_at": "Γ", "valence_spin_splitting_meV": 0, "valence_spin_splitting_coefficient_α_eV_Å": 0, "conduction_spin_splitting_meV": 0, "conduction_spin_splitting_coefficient_α_eV_Å": 0}, "ground_state": {"method": "r²SCAN+rVV10", "program": "dft", "energy_above_hull_meV_per_atom": 69, "magnetic_order": "none"}, "notes_on_the_results": {"notes": ["Without the coupling, the valence edge at Γ has three levels within 709 meV. With it, the second pair of levels there lies 599 meV lower than the first, and the third 1.18 eV lower. The closest fit to one threefold level has a split-off energy of 732 meV. That doesn't count as a value, since levels so far apart may be unrelated, and fit by chance.", "Without the coupling, the conduction edge isn't a threefold level that lies clear of the other bands, so it gets no split-off energy.", "The remaining notes are on the crystal's structure and ground state.", "The crystal's relaxation began in space group P-1 with 8 atoms in the primitive cell, and ended within 0.03 Å of the higher symmetry of space group Cmcm."]}, "run_times": {"this_property": ["r²SCAN single point, 2 runs (8 atoms): 7 s (40 k-points) and 13 s (162 k-points) on 4 vCPUs (Intel Xeon).", "r²SCAN single point with band energies, 2 runs (8 atoms, 40 k-points): 8 s (bands at 20 k-points) and 12 s (bands at 103 k-points) on 4 vCPUs (Intel Xeon).", "r²SCAN+SOC single point with band energies (8 atoms, 40 k-points, with a search for the band edges over many further k-points): 15 s on 16 vCPUs (Intel Xeon).", "Together these used 6.7 vCPU-minutes."]}}